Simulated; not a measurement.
{"material": "Ta(110) on Ni₂B(101) (CuAl₂ structure)", "family": "metal films on ceramics with which they would react", "design": {"metal": "Ta(110)", "substrate": "Ni2B(101)"}, "interface": "Ta(110) on Ni₂B(101) (CuAl₂ structure)", "metal_structure": "bcc", "model": "A clean film on a clean face, at 0 K. It is strained to a common cell with at least six of its atoms to a layer, and never to a smaller one or a multiple of that, even where the two lattices match, so it usually meets the face at many different sites. The work of adhesion is the work to part them, or twice the metal's surface energy if that is less. The contact angle follows from it by the Young–Dupré equation.", "method": "r²SCAN+rVV10 with PAW at 450 eV, in the DFT code. The learned potential PET-MAD searched for the face's reconstruction and the film's placing, and DFT relaxed the lowest that it found, with the ceramic's lower half held and the film's outer layers rigid. There is no dipole correction. Each material's crystal and surface energy, and an insulator's band edges, were calculated once beforehand, and aren't among this design's timed runs.", "check_against_measurements": {"summary": "This method failed its check. On 45 pairs that would react, changes in the work of adhesion were 1.3 J/m² from those of liquid drops, mostly read at second hand, where 0.45 was allowed and predicting none gives 0.94. Under half of the large changes had the right sign. The drops' works were divided by 0.78, for temperature. A real drop lies on the products of its reaction, while this film lies on the unreacted crystal. The angle was not scored, and the height and any barrier are unchecked.", "properties": {}}, "work_of_adhesion_J_per_m2": 5.1, "work_to_part_J_per_m2": 5.1, "work_to_part_before_sides_relax_J_per_m2": 5.63, "work_to_part_by_PET_MAD_J_per_m2": 4.44, "given_back_as_sides_relax_J_per_m2": {"film": 0.27, "ceramic": 0.27}, "contact_angle_degrees": 39, "metal_surface_energy_J_per_m2": 2.86, "ceramic_surface_energy_mean_of_both_faces_J_per_m2": 2.85, "first_layer_above_highest_ceramic_atom_angstrom": 1.85, "first_layer_to_nearest_ceramic_atom": {"Ta–Ni": {"least_angstrom": 2.33, "mean_angstrom": 2.5, "film_atoms": 12, "film_atoms_near_the_least": 10, "near_means_within_angstrom": 0.35}, "Ta–B": {"least_angstrom": 2.35, "mean_angstrom": 2.57, "film_atoms": 12, "film_atoms_near_the_least": 10, "near_means_within_angstrom": 0.35}}, "in_the_top_angstrom_of_a_cell_of_the_bare_face": "2 Ni and 1 B", "area_angstrom2": 95.4, "film_principal_strains": [0.0555, -0.0187], "angle_as_laid_between_film_shortest_in_plane_bond_and_face_shortest_repeat_degrees": 19.4, "k_mesh": [3, 2, 1], "crystals": ["Ni₂B is indexed in I4/mcm, with a = 4.919 Å, c = 4.199 Å, as DFT relaxed it. It started from the Crystallography Open Database's entry 1511265, which PET-MAD relaxed first."], "structure_relaxed_by_PET_MAD": {"cell_angstrom": [[-8.126, 0.0, 0.0], [-0.808, -11.746, 0.0], [0.0, 0.0, 28.301]], "elements": ["Ni", "Ni", "Ni", "Ni", "Ni", "Ni", "B", "B", "B", "B", "B", "B", "Ni", "Ni", "Ni", "Ni", "Ni", "Ni", "Ni", "Ni", "Ni", "Ni", "Ni", "Ni", "B", "B", "B", "B", "B", "B", "Ni", "Ni", "Ni", "Ni", "Ni", "Ni", "Ni", "Ni", "Ni", "Ni", "Ni", "Ni", "B", "B", "B", "B", "B", "B", "Ni", "Ni", "Ni", "Ni", "Ni", "Ni", "Ni", "Ni", "Ni", "Ni", "Ni", "Ni", "B", "B", "B", "B", "B", "B", "Ni", "Ni", "Ni", "Ni", "Ni", "Ni", "Ni", "Ni", "Ni", "Ni", "Ni", "Ni", "B", "B", "B", "B", "B", "B", "Ni", "Ni", "Ni", "Ni", "Ni", "Ni", "Ni", "Ni", "Ni", "Ni", "Ni", "Ni", "B", "B", "B", "B", "B", "B", "Ni", "Ni", "Ni", "Ni", "Ni", "Ni", "Ta", "Ta", "Ta", "Ta", "Ta", "Ta", "Ta", "Ta", "Ta", "Ta", "Ta", "Ta", "Ta", "Ta", "Ta", "Ta", "Ta", "Ta", "Ta", "Ta", "Ta", "Ta", "Ta", "Ta", "Ta", "Ta", "Ta", "Ta", "Ta", "Ta", "Ta", "Ta", "Ta", "Ta", "Ta", "Ta", "Ta", "Ta", "Ta", "Ta", "Ta", "Ta", "Ta", "Ta", "Ta", "Ta", "Ta", "Ta"], "positions_angstrom": [[-3.657, -4.434, 5.5], [-4.742, -0.518, 5.5], [-7.72, -4.434, 5.5], [-0.679, -0.518, 5.5], [-2.572, -8.349, 5.5], [-6.635, -8.349, 5.5], [-5.697, -4.924, 5.764], [-6.782, -1.009, 5.764], [-1.634, -4.924, 5.764], [-2.719, -1.009, 5.764], [-4.612, -8.839, 5.764], [-8.675, -8.839, 5.764], [-4.698, -6.798, 5.913], [-5.783, -2.883, 5.913], [-0.635, -6.798, 5.913], [-1.72, -2.883, 5.913], [-3.613, -10.714, 5.913], [-7.676, -10.714, 5.913], [-2.678, -6.208, 6.981], [-3.764, -2.293, 6.981], [-6.741, -6.208, 6.981], [-7.826, -2.293, 6.981], [-1.593, -10.124, 6.981], [-5.656, -10.124, 6.981], [-6.775, -4.103, 7.244], [-7.86, -0.188, 7.244], [-2.712, -4.103, 7.244], [-3.797, -0.188, 7.244], [-5.69, -8.019, 7.244], [-1.627, -8.019, 7.244], [-4.747, -4.63, 7.56], [-5.832, -0.715, 7.56], [-0.684, -4.63, 7.56], [-1.769, -0.715, 7.56], [-3.662, -8.545, 7.56], [-7.725, -8.545, 7.56], [-4.749, -6.707, 8.609], [-5.834, -2.791, 8.609], [-0.686, -6.707, 8.609], [-1.772, -2.791, 8.609], [-3.664, -10.622, 8.609], [-7.727, -10.622, 8.609], [-2.713, -7.207, 8.866], [-3.798, -3.292, 8.866], [-6.776, -7.207, 8.866], [-7.861, -3.292, 8.866], [-1.628, -11.122, 8.866], [-5.69, -11.122, 8.866], [-2.77, -5.115, 9.126], [-3.856, -1.2, 9.126], [-6.833, -5.115, 9.126], [-7.918, -1.2, 9.126], [-1.685, -9.03, 9.126], [-5.748, -9.03, 9.126], [-4.837, -4.534, 10.195], [-5.908, -0.624, 10.213], [-0.766, -4.552, 10.217], [-1.851, -0.604, 10.255], [-3.73, -8.492, 10.222], [-7.8, -8.45, 10.255], [-3.811, -6.406, 10.454], [-4.891, -2.439, 10.537], [-7.875, -6.358, 10.514], [-0.822, -2.471, 10.414], [-2.702, -10.279, 10.546], [-6.76, -10.291, 10.472], [-5.839, -6.879, 10.733], [-6.912, -2.989, 10.716], [-1.761, -6.914, 10.739], [-2.872, -2.904, 10.731], [-4.711, -10.841, 10.754], [-8.795, -10.746, 10.761], [-2.88, -5.038, 11.694], [-3.927, -1.138, 11.927], [-6.92, -5.053, 11.838], [-8.036, -1.13, 11.716], [-1.749, -8.957, 11.921], [-5.783, -8.974, 11.751], [-4.875, -5.568, 12.021], [-5.996, -1.648, 12.007], [-0.888, -5.549, 12.062], [-1.984, -1.586, 12.264], [-3.82, -9.515, 12.108], [-7.857, -9.428, 12.168], [-3.812, -7.377, 12.347], [-4.902, -3.505, 12.364], [-7.953, -7.331, 12.413], [-1.001, -3.356, 12.303], [-2.685, -11.276, 12.461], [-6.814, -11.242, 12.361], [-5.89, -6.711, 13.418], [-7.019, -2.937, 13.296], [-1.849, -6.797, 13.631], [-2.958, -2.903, 13.805], [-4.783, -10.876, 13.58], [-8.78, -10.599, 13.707], [-6.098, -4.727, 13.991], [-7.036, -0.844, 13.462], [-2.006, -4.711, 13.457], [-2.873, -0.833, 13.892], [-4.856, -8.609, 13.636], [-0.801, -8.553, 13.821], [-3.917, -5.294, 13.839], [-5.205, -1.474, 13.908], [-8.186, -5.034, 13.858], [-0.779, -1.319, 13.931], [-2.965, -9.153, 13.976], [-6.78, -8.998, 13.87], [-4.971, -9.848, 15.86], [-4.676, -7.001, 15.672], [-4.627, -3.943, 15.794], [-4.253, -0.99, 15.989], [-2.431, -11.089, 15.68], [-2.097, -8.041, 15.974], [-1.962, -5.115, 15.804], [-1.772, -2.222, 15.971], [-7.778, -9.28, 15.993], [-7.418, -6.352, 15.746], [-7.302, -3.319, 15.752], [-7.877, -12.118, 15.801], [-6.446, -11.011, 18.117], [-6.197, -8.05, 18.102], [-6.015, -5.144, 18.072], [-5.835, -2.215, 18.114], [-3.737, -11.941, 18.177], [-3.599, -9.023, 18.174], [-3.375, -6.098, 18.108], [-3.188, -3.173, 18.166], [-1.018, -10.073, 18.165], [-0.72, -7.091, 18.154], [-0.531, -4.178, 18.124], [-0.318, -1.247, 18.162], [-5.008, -10.026, 20.471], [-4.806, -7.089, 20.471], [-4.604, -4.153, 20.471], [-4.402, -1.216, 20.471], [-2.367, -11.005, 20.471], [-2.165, -8.068, 20.471], [-1.963, -5.132, 20.471], [-1.761, -2.195, 20.471], [-7.649, -9.047, 20.471], [-7.447, -6.11, 20.471], [-7.245, -3.174, 20.471], [-7.851, -11.983, 20.471], [-6.43, -11.004, 22.801], [-6.228, -8.068, 22.801], [-6.026, -5.132, 22.801], [-5.824, -2.195, 22.801], [-3.788, -11.983, 22.801], [-3.586, -9.047, 22.801], [-3.384, -6.11, 22.801], [-3.182, -3.174, 22.801], [-0.945, -10.026, 22.801], [-0.743, -7.089, 22.801], [-0.541, -4.153, 22.801], [-0.339, -1.216, 22.801]]}, "structure_relaxed_by_DFT": {"cell_angstrom": [[-8.126, 0.0, 0.0], [-0.808, -11.746, 0.0], [0.0, 0.0, 28.301]], "elements": ["Ni", "Ni", "Ni", "Ni", "Ni", "Ni", "B", "B", "B", "B", "B", "B", "Ni", "Ni", "Ni", "Ni", "Ni", "Ni", "Ni", "Ni", "Ni", "Ni", "Ni", "Ni", "B", "B", "B", "B", "B", "B", "Ni", "Ni", "Ni", "Ni", "Ni", "Ni", "Ni", "Ni", "Ni", "Ni", "Ni", "Ni", "B", "B", "B", "B", "B", "B", "Ni", "Ni", "Ni", "Ni", "Ni", "Ni", "Ni", "Ni", "Ni", "Ni", "Ni", "Ni", "B", "B", "B", "B", "B", "B", "Ni", "Ni", "Ni", "Ni", "Ni", "Ni", "Ni", "Ni", "Ni", "Ni", "Ni", "Ni", "B", "B", "B", "B", "B", "B", "Ni", "Ni", "Ni", "Ni", "Ni", "Ni", "Ni", "Ni", "Ni", "Ni", "Ni", "Ni", "B", "B", "B", "B", "B", "B", "Ni", "Ni", "Ni", "Ni", "Ni", "Ni", "Ta", "Ta", "Ta", "Ta", "Ta", "Ta", "Ta", "Ta", "Ta", "Ta", "Ta", "Ta", "Ta", "Ta", "Ta", "Ta", "Ta", "Ta", "Ta", "Ta", "Ta", "Ta", "Ta", "Ta", "Ta", "Ta", "Ta", "Ta", "Ta", "Ta", "Ta", "Ta", "Ta", "Ta", "Ta", "Ta", "Ta", "Ta", "Ta", "Ta", "Ta", "Ta", "Ta", "Ta", "Ta", "Ta", "Ta", "Ta"], "positions_angstrom": [[-3.657, -4.434, 5.5], [-4.742, -0.518, 5.5], [-7.72, -4.434, 5.5], [-0.679, -0.518, 5.5], [-2.572, -8.349, 5.5], [-6.635, -8.349, 5.5], [-5.697, -4.924, 5.764], [-6.782, -1.009, 5.764], [-1.634, -4.924, 5.764], [-2.719, -1.009, 5.764], [-4.612, -8.839, 5.764], [-8.675, -8.839, 5.764], [-4.698, -6.798, 5.913], [-5.783, -2.883, 5.913], [-0.635, -6.798, 5.913], [-1.72, -2.883, 5.913], [-3.613, -10.714, 5.913], [-7.676, -10.714, 5.913], [-2.678, -6.208, 6.981], [-3.764, -2.293, 6.981], [-6.741, -6.208, 6.981], [-7.826, -2.293, 6.981], [-1.593, -10.124, 6.981], [-5.656, -10.124, 6.981], [-6.775, -4.103, 7.244], [-7.86, -0.188, 7.244], [-2.712, -4.103, 7.244], [-3.797, -0.188, 7.244], [-5.69, -8.019, 7.244], [-1.627, -8.019, 7.244], [-4.747, -4.63, 7.56], [-5.832, -0.715, 7.56], [-0.684, -4.63, 7.56], [-1.769, -0.715, 7.56], [-3.662, -8.545, 7.56], [-7.725, -8.545, 7.56], [-4.749, -6.707, 8.609], [-5.834, -2.791, 8.609], [-0.686, -6.707, 8.609], [-1.772, -2.791, 8.609], [-3.664, -10.622, 8.609], [-7.727, -10.622, 8.609], [-2.713, -7.207, 8.866], [-3.798, -3.292, 8.866], [-6.776, -7.207, 8.866], [-7.861, -3.292, 8.866], [-1.628, -11.122, 8.866], [-5.69, -11.122, 8.866], [-2.77, -5.115, 9.126], [-3.856, -1.2, 9.126], [-6.833, -5.115, 9.126], [-7.918, -1.2, 9.126], [-1.685, -9.03, 9.126], [-5.748, -9.03, 9.126], [-4.842, -4.542, 10.195], [-5.908, -0.62, 10.204], [-0.767, -4.552, 10.196], [-1.857, -0.617, 10.227], [-3.734, -8.489, 10.208], [-7.804, -8.456, 10.232], [-3.808, -6.408, 10.441], [-4.884, -2.452, 10.499], [-7.869, -6.365, 10.481], [-0.83, -2.468, 10.42], [-2.696, -10.289, 10.497], [-6.765, -10.287, 10.464], [-5.844, -6.883, 10.732], [-6.908, -2.992, 10.709], [-1.758, -6.908, 10.733], [-2.87, -2.932, 10.725], [-4.716, -10.836, 10.74], [-8.792, -10.757, 10.754], [-2.877, -5.051, 11.688], [-3.906, -1.134, 11.873], [-6.908, -5.043, 11.826], [-8.016, -1.128, 11.685], [-1.744, -8.953, 11.87], [-5.779, -8.974, 11.743], [-4.878, -5.572, 12.005], [-5.973, -1.643, 11.966], [-0.866, -5.543, 12.02], [-1.95, -1.608, 12.143], [-3.801, -9.509, 12.058], [-7.858, -9.434, 12.11], [-3.813, -7.39, 12.339], [-4.891, -3.501, 12.362], [-7.931, -7.33, 12.37], [-0.965, -3.381, 12.286], [-2.691, -11.287, 12.399], [-6.782, -11.24, 12.351], [-5.875, -6.742, 13.413], [-6.999, -2.917, 13.29], [-1.83, -6.808, 13.582], [-2.927, -2.921, 13.74], [-4.756, -10.858, 13.547], [-8.784, -10.639, 13.621], [-6.082, -4.732, 13.85], [-7.016, -0.847, 13.402], [-1.98, -4.728, 13.427], [-2.867, -0.853, 13.794], [-4.835, -8.656, 13.614], [-0.78, -8.587, 13.746], [-3.912, -5.312, 13.821], [-5.145, -1.47, 13.852], [-8.154, -5.068, 13.835], [-0.784, -1.324, 13.868], [-2.918, -9.188, 13.924], [-6.781, -9.02, 13.836], [-4.977, -9.851, 15.816], [-4.615, -7.028, 15.63], [-4.642, -3.916, 15.712], [-4.209, -0.985, 15.932], [-2.409, -11.102, 15.612], [-2.077, -8.039, 15.882], [-1.988, -5.128, 15.745], [-1.768, -2.247, 15.889], [-7.823, -9.345, 15.915], [-7.396, -6.418, 15.694], [-7.339, -3.361, 15.698], [-7.857, -12.164, 15.714], [-6.446, -11.023, 18.031], [-6.195, -8.052, 17.995], [-6.01, -5.153, 17.975], [-5.84, -2.232, 18.011], [-3.716, -11.938, 18.091], [-3.578, -9.005, 18.086], [-3.367, -6.081, 18.041], [-3.18, -3.17, 18.068], [-1.03, -10.102, 18.079], [-0.724, -7.109, 18.081], [-0.537, -4.2, 18.053], [-0.326, -1.275, 18.066], [-5.008, -10.025, 20.321], [-4.806, -7.088, 20.321], [-4.604, -4.152, 20.321], [-4.402, -1.215, 20.321], [-2.367, -11.004, 20.321], [-2.165, -8.067, 20.321], [-1.963, -5.131, 20.321], [-1.761, -2.194, 20.321], [-7.649, -9.046, 20.321], [-7.448, -6.109, 20.321], [-7.246, -3.173, 20.321], [-7.851, -11.982, 20.321], [-6.43, -11.004, 22.651], [-6.228, -8.067, 22.651], [-6.026, -5.131, 22.651], [-5.824, -2.194, 22.651], [-3.788, -11.982, 22.651], [-3.587, -9.046, 22.651], [-3.385, -6.109, 22.651], [-3.183, -3.173, 22.651], [-0.945, -10.025, 22.651], [-0.743, -7.088, 22.651], [-0.542, -4.152, 22.651], [-0.34, -1.215, 22.651]]}, "notes_on_the_results": {"warnings": ["By PET-MAD's energies of known phases, these two would react, by 0.38 eV an atom. This is their contact before any new phase has grown."]}, "run_times": ["search of a film's placings with PET-MAD (156 atoms): 103 s on 16 vCPUs (AMD EPYC).", "r²SCAN+rVV10 relaxation of a slab, 5 runs (48 to 156 atoms): 44 to 449 s each on 16 vCPUs (AMD EPYC, Intel Xeon)."]}